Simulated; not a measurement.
{"formula": "GdY2Mg3Ru2Pt", "space_group": "Amm2", "property": "orbital make-up of the electronic states", "method": {"name": "r²SCAN, with Löwdin's projections of the states", "program": "our DFT code", "known_error": "In our tests on 61 crystals, our DFT code and VASP agreed within 0.05 eV on a centre and 1 point on a share nine times in ten, but another choice of orbitals often changes a share by 10 to 60% of itself, and typically moves a centre by 0.1 eV, or by 0.3 for an early metal's d and 0.7 for a metal's p."}, "notes": ["Our DFT code projects the states on free atoms' orbitals, made orthogonal by Löwdin's method, and our own script averages over energy, so counts and shares are approximate.", "A shell's centre is the mean energy of the middle 80% of its filled states, over all its element's atoms, and its marks are the means around their 10% and 90% points. Its count includes its share of the bonds, so a formally empty shell has one too.", "r²SCAN puts Gd's filled 4f states about 3 eV too high, and its empty ones too low.", "Energies are from the Fermi level, and states are counted down to −12 eV, or −17 for Gd 5d and Y 4d. A shell may have gaps between its marks, so its centre is a mean and needn't be a level. Weight in a distant band can pull a mark far out, and the centre too.", "Densities of states are of both spins, and are converged to about 5%, except beside narrow peaks and in dips. Those at the Fermi level are averaged over about 0.1 eV, so beside a steep edge they take in its tail.", "The rest of the states lies in shells that aren't named, such as most elements' outer s, or in no orbital, as between the atoms. Most metals' empty p shells aren't projected on, so their neighbours' counts and shares take in part of that weight.", "The d shells of Gd and Y are wide enough to take in part of the neighbours' states, so their weight in the filled states and at the Fermi level can be too high.", "These states are calculated without spin–orbit coupling, which would split Gd 4f and Pt 5d.", "The remaining notes are on the crystal's structure and ground state.", "r²SCAN can choose the wrong magnetic order in a metal."], "caution": "The crystal's structure or ground state is in some doubt; see the notes after the results.", "values": {"filled_shells": {"Gd 5d": {"electrons_per_atom": 2.3, "centre_eV": -2.07, "lower_mark_eV": -3.9, "upper_mark_eV": -0.6}, "Gd 4f": {"electrons_per_atom": 7.1, "centre_eV": -4.93, "lower_mark_eV": -5.0, "upper_mark_eV": -4.9}, "Y 4d": {"electrons_per_atom": 2.1, "centre_eV": -2.0, "lower_mark_eV": -3.9, "upper_mark_eV": -0.5}, "Ru 4d": {"electrons_per_atom": 7.8, "centre_eV": -1.59, "lower_mark_eV": -2.5, "upper_mark_eV": -0.7}, "Pt 5d": {"electrons_per_atom": 9.4, "centre_eV": -3.6, "lower_mark_eV": -4.3, "upper_mark_eV": -2.5}}, "states_at_the_fermi_level_per_eV_per_atom": 0.3, "mean_states_per_eV_per_atom_in_ranges_from_the_fermi_level": {"−1.5 to 0 eV": 0.83, "−0.3 to 0 eV": 0.45, "0 to 0.3 eV": 0.4, "0 to 1.5 eV": 0.63}, "shares_at_the_fermi_level_percent": {"Ru 4d": 33, "Y 4d": 20, "Gd 5d": 10, "Pt 5d": 2, "Gd 4f": 1, "the rest": 34}, "states_at_the_fermi_level_per_eV_per_atom_of_its_element": {"Gd 5d": 0.26, "Gd 4f": 0.017, "Y 4d": 0.28, "Ru 4d": 0.44, "Pt 5d": 0.062}}, "structure": {"cell": {"a": 4.061, "b": 12.565, "c": 7.285}, "sites": [["Gd", "2a", 0, 0, 0], ["Y", "4d", 0, 0.2088, 0.3737], ["Mg", "2b", 0.5, 0, 0.3374], ["Mg", "4e", 0.5, 0.1231, 0.7032], ["Ru", "4e", 0.5, 0.166, 0.0803], ["Pt", "2a", 0, 0, 0.5802]], "relaxed_in": "r²SCAN", "starting_structure": "a calculated one from the Open Quantum Materials Database"}, "ground_state": {"method": "r²SCAN", "program": "our DFT code", "energy_above_hull_meV_per_atom": 0, "magnetic_order": "antiferromagnetic", "kind_of_order_is_decided_in_this_method": false}, "notes_on_the_results": {"notes": ["Within 1.5 eV of the Fermi level the density of states, per eV and atom and averaged over about 0.1 eV, is highest (1.70) at −1.45 eV. It stays above half of that from −2.68 to −0.93 eV, which reaches beyond those 1.5 eV. Within 1.5 eV of the Fermi level it is lowest (0.30) at the Fermi level.", "The remaining notes are on the crystal's structure and ground state.", "The magnetic order is undecided, since the lowest states are too close to rank with confidence."]}, "run_times": {"this_property": ["Our DFT code, r²SCAN single point with density of states (18 atoms, 135 k-points, 864-point k-mesh for the density of states, spin-polarised): 3.8 min on 16 vCPUs (Intel Xeon)."]}}